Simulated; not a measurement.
{"formula": "LiInSe2", "space_group": "Pna2_1", "property": "point defect", "of": {"defect": "interstitial Se"}, "method": {"name": "DD-RSH-CAM supercell at one k-point, with the atoms held where r²SCAN+rVV10 left them after a search in PBEsol, and corrected for its size", "program": "VASP 6.6.1, with our DFT code for the band gap and the permittivities, and pydefect 0.10.1 for the correction"}, "notes": ["Charges from +2 to −2 were calculated, in a supercell of 48 atoms whose images lie 9.9 Å apart. There, at one mean-value k-point, away from Γ, VASP relaxed 16 defect structures with PBEsol, and then, with r²SCAN+rVV10, the best at each charge that the defect held. A relaxation stops, often at its first step in the second functional, once it is predicted to gain under 4 meV more in the first or 8 meV in the second, and that gain is counted. One that runs out of steps may have up to 50 meV left. The size correction (after Kumagai and Oba) uses a static permittivity of 7.5 to 8.4 by axis.", "Each charge's spin was chosen at a k-point that splits degenerate levels, and in PBEsol unless another came close there, so a higher one may be the true one. Only its likeliest places were calculated, so a lower one may have been missed. Only the nearest neighbours are listed, so longer bonds may be left out.", "The remaining notes are on the crystal's structure and ground state.", "The gap in r²SCAN+rVV10 is typically 20 to 30% too narrow, by our tests."], "caution": "Some of these results are doubtful; see the notes after them.", "values": {"host_band_gap_eV": 3.31, "stable_charges": [2, 1, 0, -2], "transition_levels": [{"charges": "+2/+1", "above_valence_band_eV": 0.79, "below_conduction_band_eV": 2.51}, {"charges": "+1/0", "above_valence_band_eV": 0.88, "below_conduction_band_eV": 2.43}, {"charges": "0/-2", "above_valence_band_eV": 2.99, "below_conduction_band_eV": 0.32}]}, "structure": {"cell": {"a": 7.22, "b": 8.419, "c": 6.824}, "sites": [["Li", "4a", 0.0872, 0.1233, 0], ["In", "4a", 0.0802, 0.6257, 0.0019], ["Se", "4a", 0.0811, 0.6307, 0.3823], ["Se", "4a", 0.0824, 0.121, 0.3722]], "relaxed_in": "r²SCAN+rVV10", "starting_structure": "a calculated one from the Materials Project"}, "ground_state": {"method": "r²SCAN+rVV10", "program": "our DFT code", "energy_above_hull_meV_per_atom": 0, "magnetic_order": "none"}, "notes_on_the_results": {"notes": ["VASP then ran DD-RSH-CAM on six of the defect's structures and on the perfect cell, with the atoms held. Those are the states that were stable in r²SCAN or might become so, and the hybrid hasn't tested any other charge. The valence-band top is the perfect cell's highest level, moved by r²SCAN's step from its k-point to the true top, and the gap of 3.3 eV is DD-RSH-CAM's by our DFT code. DD-RSH-CAM's share of exact exchange falls from 100% at short range to 19% at long range, which is the inverse of the crystal's electronic permittivity, and is half way between at 0.4 Å.", "As the Fermi level rises through the gap, the defect's charge goes from +2 to +1, then 0, then −2. (+2/+1) lies 0.79 eV above the valence-band top and 2.51 eV below the conduction-band bottom. (+1/0) lies 0.88 eV above the valence-band top and 2.43 eV below the conduction-band bottom. (0/−2) lies 2.99 eV above the valence-band top and 0.32 eV below the conduction-band bottom. It takes more than one electron at once (negative U), and there the charge −1 lies 0.57 eV higher.", "Counting from the valence-band top, the study from r²SCAN+rVV10's energies, in HSE06's gap of 2.7 eV, has (+2/+1) at 0.29 eV; (+1/0) at 0.56 eV; (0/−2) at 2.41 eV. That puts (+2/+1) 2.37 eV, (+1/0) 2.10 eV and (0/−2) 0.25 eV below HSE06's conduction-band bottom.", "At a charge of −2, it has 3 Li at 2.53 to 2.78 Å, 3 In at 2.68 to 2.81 Å and 1 Se at 3.08 Å, and 2 Se atoms have moved 0.6 to 0.7 Å away from it. At a charge of 0, it has 1 Se at 2.37 Å, 1 In at 2.53 Å and 1 Li at 2.56 Å, and one Se atom has moved 1.2 Å away from it. At a charge of +1, with one unpaired electron and 73% of the atoms' spin on two Se, it has 1 Se at 2.32 Å, 1 In at 2.64 Å and 1 Li at 2.68 Å, and one Se atom has moved 1.1 Å away from it. At a charge of +2, it has 3 Se at 2.42 to 2.80 Å and 1 Li at 2.53 Å, and one Se atom has moved 0.8 Å away from it.", "At a charge of +1, DD-RSH-CAM leaves a force of 0.7 eV/Å, net of any in the perfect cell, on an atom, so that state might gain up to some tenths of an eV by relaxing.", "The charge +1 is stable by only 0.04 eV, which is within this method's error, so it may not be stable at all.", "Another form of this crystal is 1 meV per atom lower, so this one may be unstable to a distortion that this supercell can't hold."], "on_the_method": {"known_error": "This sort of defect wasn't checked systematically, but donors' levels deeper than 0.1 eV were 0.4 eV from measured ones on average, and anion vacancies' 0.2 eV."}}, "run_times": {"this_property": ["Our DFT code, r²SCAN DFPT permittivity and Born charges with their ground state (16 atoms, 36 k-points, further k-points of its own for the field's response): 3.3 min on 4 vCPUs (Intel Xeon 6975P-C).", "Our DFT code, RPA@r²SCAN dielectric matrix at one q-point with its ground state (16 atoms, 2 k-points, 1,730 empty bands, 150 eV screening cutoff): 1.9 min on 16 vCPUs (Intel Xeon).", "Our DFT code, DD-RSH-CAM single point (16 atoms, 36 k-points): 3.1 min on 16 vCPUs (Intel Xeon).", "Our DFT code, r²SCAN single point, 2 runs (16 atoms): 13 s (24 k-points) and 29 s (96 k-points) on 4 vCPUs (Intel Xeon 6975P-C).", "Our DFT code, r²SCAN single point with band energies, 3 runs (16 atoms): from 15 s (24 k-points, bands at 4 k-points) to 53 s (54 k-points, bands at 4 k-points) on 4 vCPUs (Intel Xeon), summing to 2.0 min.", "Our DFT code, HSE06 single point (16 atoms, 36 k-points): 1.8 min on 16 vCPUs (AMD EPYC).", "Our DFT code, r²SCAN DFPT Γ-point phonons, permittivity and Born charges with their ground state (16 atoms, 36 k-points, further k-points of its own for the field's response): 73 s on 16 vCPUs (AMD EPYC).", "pydefect, finite-size charge corrections, 29 runs: 2 to 4 s each on 4 vCPUs, summing to 67 s.", "Its runs, timed or not, include those on the perfect crystal, and the semilocal search for the defect's structures."]}}